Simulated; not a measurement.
{"formula": "BiSBr", "space_group": "Pnma", "property": "the band gap in LAK, TASK, mTASK or HLE17, semilocal stand-ins for a hybrid", "method": {"name": "a meta-GGA made for gaps, starting from the crystal as relaxed in r²SCAN+rVV10", "program": "VASP 6.6.1", "settings": {"functional": "HLE17"}, "run_in": "HLE17", "in_general": "Each meta-GGA is self-consistent on the ground state's structure and magnetic order, without spin–orbit coupling. In our tests against measured gaps, mean errors for s–p semiconductors and wide-gap insulators were: TASK +0.1 and −0.5 eV, mTASK +0.4 and +0.5, LAK −0.2 and −2.4, HLE17 −0.3 and −1.7, and r²SCAN −0.6 and −2.5. All were low for oxides with empty d shells, and TASK averaged −0.7 in oxides and fluorides. VASP gives the levels, and our own scripts find the band edges. Any check in GPAW calls Libxc through a wrapper of our own for LAK and HLE17, and makes some of its PAW files afresh.", "caveats": ["HLE17's authors scaled its exchange and correlation empirically, partly to match semiconductors' measured band gaps, and this crystal may have been among those used."]}, "values": {"band_gap_in_HLE17_in_eV": 2.52, "excess_of_the_least_direct_gap_over_the_band_gap_in_HLE17_in_eV": 0.03}, "structure": {"cell": {"a": 8.23, "b": 4.06, "c": 9.821}, "sites": [["Bi", "4c", 0.1366, 0.25, 0.132], ["S", "4c", 0.3344, 0.25, 0.4483], ["Br", "4c", 0.0106, 0.25, 0.6742]], "relaxed_in": "r²SCAN+rVV10", "starting_structure": "a calculated one from the Materials Project"}, "notes_on_the_results": {"notes": ["Band gap in HLE17, by VASP, on the structure that r²SCAN+rVV10 gave: 2.52 eV, indirect, from a point near k = (0, 0.14, 0) to a point near k = (0.22, 0, 0.32). The least direct gap is 2.55 eV, at a point near k = (0.22, 0, 0.32). Here k is in the reciprocal axes of the conventional cell.", "Band gap in r²SCAN+rVV10 itself, by our DFT code in the ground state: 2.27 eV, indirect, from a point near k = (0, 0.19, 0) to a point near k = (0.22, 0, 0.36)."]}, "run_times": {"this_calculation": ["VASP, HLE17 ground state and band-edge search (12 atoms, 36 k-points): 8.1 min on 16 vCPUs (Intel Xeon)."]}}